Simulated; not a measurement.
{"formula": "Ba2MnUO6", "space_group": "Fm-3m", "property": "a calculation that gave no result", "of": {"calculation": "magnetocrystalline anisotropy", "settings": {"functional": "r2SCAN", "self-consistent": true}}, "method": {"name": "magnetocrystalline anisotropy, for the crystal as relaxed in r²SCAN+U (U = 1.7 eV on Mn and 1 eV on uranium)", "program": "dft"}, "notes": ["The remaining notes are on the crystal's structure and ground state.", "In our tests on oxides of divalent Mn or Ni, the gap in r²SCAN with a U was mostly too narrow, by up to 1.8 eV.", "r²SCAN+U can choose the wrong magnetic order, or give one to a crystal that really has none."], "structure": {"cell": {"a": 8.484}, "sites": [["Ba", "8c", 0.25, 0.25, 0.25], ["Mn", "4a", 0, 0, 0], ["U", "4b", 0.5, 0.5, 0.5], ["O", "24e", 0.2542, 0, 0]], "relaxed_in": "r²SCAN+U (U = 1.7 eV on Mn and 1 eV on uranium)", "starting_structure": "a calculated one from the Materials Project"}, "ground_state": {"method": "r²SCAN+U", "program": "dft", "energy_above_hull_meV_per_atom": 0, "magnetic_order": "ferromagnetic"}, "notes_on_the_results": {"notes": ["It gave no orbital moments, since those come from second variation, which fails for a 5f shell. Spin–orbit coupling is added to the collinear state by second variation. In r²SCAN the spin moments within atomic spheres are Mn 4.10, U 0.25 μB. This calculation leaves out the U, so its moments and gap differ from the ground state's. The net spin moment gives μ₀M = 0.38 T. Without spin–orbit coupling, and on a rough k-mesh, the gap is about 0.5 eV. The crystal and its order are cubic, so to second order in the coupling no direction is favoured. The fourth-order constant that is left isn't calculated. The finest k-mesh has 125 points, with 92 empty bands and a smearing of 0.05 eV."]}, "run_times": {"this_calculation": ["r²SCAN single point with force-theorem magnetic anisotropy, 2 runs (10 atoms, spin-polarised): 18 s (4×4×4 k-mesh) and 20 s (5×5×5 k-mesh) on 4 vCPUs (AMD EPYC)."]}}